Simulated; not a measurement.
{"formula": "Ca2Cu3", "space_group": "Immm", "property": "Bader charges", "method": {"name": "r²SCAN, with Bader's analysis of the density", "program": "our DFT code", "known_error": "In our tests on over 100 crystals, our DFT code's and VASP's mean charges of an element differed by 0.01 e in the median, and by about 0.3 e at most, in perchlorates, where our DFT code's match a calculation with all the electrons."}, "notes": ["A Bader charge is not an oxidation state: in a salt it's usually smaller, and in an alloy it also counts how the atoms share the space.", "Our own script averages the atoms' charges, and gives any maximum of the density on a bond between two like atoms of a non-metal or metalloid to those atoms.", "Electrons between the atoms, as in an electride, count as an atom's unless the density has a maximum there."], "structure": {"cell": {"a": 4.337, "b": 5.055, "c": 9.033}, "sites": [["Ca", "4i", 0, 0, 0.3086], ["Cu", "2b", 0, 0.5, 0.5], ["Cu", "4g", 0, 0.247, 0]], "relaxed_in": "r²SCAN", "starting_structure": "a calculated one from the Alexandria database"}, "values": {"mean_charges_e": {"Ca": 1.29, "Cu": -0.86}, "mean_basin_volumes_Å3": {"Ca": 15.2, "Cu": 22.9}}, "ground_state": {"method": "r²SCAN", "program": "our DFT code", "energy_above_hull_meV_per_atom": 6, "magnetic_order": "none"}, "run_times": {"this_property": ["Our DFT code, r²SCAN single point with Bader charges (5 atoms, 864 k-points): 21 s on 4 vCPUs (AMD EPYC)."]}}